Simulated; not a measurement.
{"formula": "NpSi3", "space_group": "Pm-3m", "property": "electric field gradients and quadrupole couplings", "method": {"name": "r²SCAN", "program": "dft", "known_error": "In our tests on 74 crystals, none a known magnet or with a U, 83 quadrupole couplings lay typically 10% from the measured ones, but small ones can be far off, and in four salts with nearly degenerate d orbitals Fe's Mössbauer splittings were mostly 1.6 to 3 times too large."}, "notes": ["The gradients are for atoms at rest. Vzz is the tensor's principal value of largest size.", "Spin–orbit coupling is left out, which can move the gradients at and beside Np. In our tests it moved some heavy elements' by next to nothing, and Bi's in Bi₂Se₃ by over half.", "The gradients are those of the magnetic state, whose order, uneven filling of the orbitals or slight distortion can give a site a gradient or an asymmetry that the structure's symmetry forbids. Where it makes a site's atoms differ, the largest is given.", "The remaining notes are on the crystal's structure and ground state.", "A partly filled 5f shell has several states in r²SCAN, and a calculation can end in one that is up to 0.1 eV per atom above the lowest, with another gap and another ranking of the magnetic orders. In our tests, r²SCAN's volumes for metals with moments on uranium, plutonium or americium ran from 6% too small to 15% too large.", "The ground state's moments on neptunium are the spins alone, without the orbital moments that spin–orbit coupling brings. The real moments on neptunium, and their order, may be quite different, and in many such metals they vanish.", "DFT can miss strong correlation in the 5f bands of neptunium, so the real states at the Fermi level may be quite different.", "r²SCAN can give a metal moments that are too large, or that the real one lacks, and can choose the wrong order."], "caution": "The crystal's structure or ground state is in some doubt; see the notes after the results.", "structure": {"cell": {"a": 4.015}, "sites": [["Np", "1a", 0, 0, 0], ["Si", "3c", 0, 0.5, 0.5]], "relaxed_in": "r²SCAN", "starting_structure": "a calculated one from the Materials Project"}, "values": {"sites": {"Np": {"Vzz_1e21_V_per_m2": null}, "Si": {"Vzz_1e21_V_per_m2": 5.44, "asymmetry": 0.0, "Vzz_axis": "along ⟨100⟩"}}}, "ground_state": {"method": "r²SCAN", "program": "dft", "energy_above_hull_meV_per_atom": 113, "magnetic_order": "antiferromagnetic", "kind_of_order_is_decided_in_this_method": false}, "notes_on_the_results": {"notes": ["In 10²¹ V/m², Vzz comes out as +2.75 (asymmetry 0.00) at Np. That isn't given as a value, since the f shell may be partly filled, and this calculation can't be relied on for which of its orbitals are filled.", "Among the atoms of Si, Vzz lies along 3 different directions.", "By Löwdin's projections, Si's p orbital along the axis of Vzz holds 0.73 electrons, and the two across it 0.85 each on average. These counts move charge from anions to cations, so they compare only between sites with like neighbours, and to about 0.03 electron. In our tests an imbalance of under 0.2 electron followed the gradient poorly.", "The remaining notes are on the crystal's structure and ground state.", "In its magnetic order, a distortion strains the crystal by up to 2.0%, which is averaged out in the structure that is given.", "Its orders lie further apart than couplings of spins could put them, mostly by their fillings of the 5f orbitals, so the order is in doubt."]}, "run_times": {"this_property": ["r²SCAN single point with electric field gradients, 2 runs (8 atoms, spin-polarised): 32 s (1,408 k-points) and 65 s (3,146 k-points) on 16 vCPUs (AMD EPYC).", "r²SCAN single point (8 atoms, 686 k-points, spin-polarised): 68 s on 4 vCPUs (AMD EPYC).", "Together these used 30 vCPU-minutes."]}}